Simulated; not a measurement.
{"material": "amorphous SiO₂/largely crystalline HfO₂ with an oxide layer of Al, at 3.6×10¹⁴ cations/cm²", "family": "thinner and thicker dipole layers between amorphous silica and largely crystalline hafnia", "design": {"dopant": "Al", "codopant": null, "share": 50, "cations": 4}, "added_cations_1e14_per_cm2": {"Al": 3.63}, "method": "Learned potentials made this structure. NEP89 quenched the two films, and PET-MAD relaxed them, and then, with every mass set to 25 u, melted the middle of the stack at 5000 K, held it at 3200 K for 4.5 ps, cooled it to 1400 K in 9 ps and then to 100 K, and relaxed it. r²SCAN at 500 eV (PAW, Γ point, dipole correction) then relaxed it for up to 12 steps, towards 0.12 eV/Å. Atoms tagged 0 stayed where the potentials put them, and those tagged 2 moved as one body. The undoped stacks' and crystalline oxides' values were calculated beforehand in the DFT code, with the same PAW files. A threshold shift is the vacuum step of a blank, which is the same stack with a layer of HfO₂, less this stack's. The blank's layer has as many cations as this one. What HSE06 adds to the blank is taken from a blank with eight. No cell was tested for whether bonds still join the silica to the hafnia.", "check_against_measurements": "At this dose the method failed its check. With La, Al and Y, mean shifts from the blank were 0.165 V off, where predicting no shift gives 0.166, though the three came out in the measured order. From the stack with no layer, which wasn't the check's zero, they were 0.05 V off. The measured values were interpolated or scaled from other doses, and the other elements and quantities are unchecked at this one. Measured with Al alone, in other stacks: +40 mV for each 10¹⁴/cm² (Suarez-Segovia et al., IEEE Electron Device Letters), and +0.12 V for 0.56 nm of its oxide (Zheng et al., IEEE Transactions on Electron Devices, 2022).", "limits": "There is no silicon channel, gate metal or fixed charge, and the layer was put at the interface by hand. The potentials have no explicit long-range electrostatics. PET-MAD's energies favour large dipoles more than r²SCAN's do, so it probably exaggerates differences between layers. The slab's free faces can set its gap. The melt's height is fixed by an assumed volume for each oxide, which the added thickness mostly repeats.", "note": "This is one small glass. Its step scatters from glass to glass by 0.6 to 1.2 V, depending on the layer, so only the mean of many is a prediction. A state's shares are as the DFT code divides it among the atoms, and another division would give other shares.", "zero_of_the_shifts": "The blank only adds HfO₂ to HfO₂, which should shift nothing, yet its vacuum step lies 0.21 ± 0.05 V from that of the stack with no layer, for an unknown cause. So the zero of these shifts is unsure by about that much, and those from the blank were mostly more negative than the measured ones.", "threshold_shift_of_all_cells_V": {"mean": 0.254, "standard_error": 0.081, "cells": 128, "mean_from_the_stack_with_no_layer": 0.468}, "r2SCAN": {"vacuum_step_hafnia_less_silica_eV": -1.622, "slab_gap_eV": 3.91, "highest_filled_state_shares": {"O": 0.95, "Si": 0.0, "Hf": 0.03, "Al": 0.01}, "lowest_empty_state_shares": {"O": 0.4, "Si": 0.0, "Hf": 0.6, "Al": 0.0}, "threshold_shift_V": -0.046, "largest_force_left_eV_per_angstrom": 0.1, "dopants": {"Al": {"effective_coordination_number": 3.8, "oxygen_bond_angstrom": 1.77, "share_of_its_oxygens_on_Si": 0.5, "share_of_its_oxygens_on_Hf": 0.57}}, "Si_O_Si_bridges": 44, "oxygens_on_one_Si": 8, "O_O_bonds": 0}, "structure_from_the_learned_potentials": {"cell_angstrom": [10.5, 10.5, 28.0], "elements": "O O O Si O O Si O O Si Si Si O O Si Si O Si O Si O Si Si Si O O Si O Si O O O Si Si O O Si O O Si O O Si O O O O O O O O O O Si O Si Si O O Si O O O O O O O O Si O O O O O O O Hf Hf Hf Hf Hf Hf O Hf O Hf O O O O Hf O Hf O O O Hf O O Hf O O O O O O Hf Hf O O O O Hf Hf O O O O O O O O O O Hf O O O O O Hf Hf Hf Hf O Hf O Hf O O O O O Hf O O Al Al Al O O O O Al", "tags": "1001000010000011101111011111001000101000010000101111001100011000011101012112222121111112122211222211221111112121212121112122212122112222121212211111111111", "positions_angstrom": [[3.215, 2.511, 14.241], [1.394, 6.51, 7.695], [8.62, 4.161, 5.437], [0.502, 6.369, 11.332], [8.257, 10.079, 8.977], [5.277, 7.773, 5.909], [3.845, 8.242, 6.477], [9.301, 0.424, 6.876], [5.578, 8.11, 10.481], [4.896, 7.31, 9.188], [1.675, 0.043, 9.063], [8.517, 4.153, 8.565], [9.757, 8.275, 7.609], [2.667, 0.768, 8.026], [8.397, 10.23, 10.657], [6.804, 2.394, 11.442], [5.592, 2.293, 12.484], [6.628, 7.547, 6.763], [4.128, 6.16, 10.006], [1.838, 2.738, 13.257], [4.136, 1.815, 10.123], [6.7, 7.826, 11.651], [4.367, 3.67, 6.48], [2.844, 9.265, 12.804], [9.842, 0.046, 11.387], [9.88, 5.192, 11.605], [8.289, 5.035, 11.383], [1.326, 9.765, 12.875], [2.022, 5.938, 6.312], [6.277, 7.185, 8.33], [7.924, 8.82, 11.308], [3.202, 4.806, 6.346], [3.911, 0.792, 7.015], [8.727, 9.536, 7.526], [6.387, 2.816, 9.908], [3.847, 7.892, 8.081], [0.004, 0.205, 12.896], [3.892, 2.138, 6.057], [4.679, 3.568, 8.069], [0.535, 7.675, 8.415], [0.061, 2.708, 6.606], [7.796, 3.598, 11.968], [7.195, 4.681, 6.108], [7.486, 8.92, 6.695], [1.434, 8.998, 8.659], [0.747, 5.16, 5.595], [7.307, 6.26, 11.814], [3.81, 9.864, 6.234], [0.136, 7.16, 9.939], [7.465, 0.934, 11.207], [6.048, 7.9, 13.115], [2.451, 2.565, 11.775], [7.202, 4.192, 7.646], [10.064, 4.243, 6.257], [3.372, 8.945, 14.268], [3.418, 6.409, 11.477], [5.148, 2.332, 8.998], [7.341, 6.294, 6.046], [0.371, 0.977, 8.862], [3.171, 1.253, 11.212], [2.218, 0.139, 10.558], [2.702, 7.331, 5.723], [9.688, 4.899, 7.708], [8.979, 2.593, 8.682], [5.714, 4.137, 5.63], [0.566, 7.042, 12.795], [1.984, 5.705, 11.178], [8.144, 5.038, 9.798], [9.943, 1.676, 7.73], [3.131, 8.042, 11.775], [5.21, 1.019, 8.011], [3.739, 0.303, 12.499], [9.864, 0.851, 22.563], [7.843, 4.685, 16.854], [9.601, 5.361, 14.682], [1.115, 3.245, 20.547], [2.868, 4.662, 21.028], [1.115, 1.999, 22.135], [8.121, 7.244, 22.138], [2.988, 4.459, 15.357], [6.367, 4.663, 21.027], [8.192, 3.395, 18.352], [4.198, 1.459, 17.427], [8.143, 8.74, 18.252], [1.864, 1.505, 18.58], [2.496, 0.285, 17.247], [6.556, 7.422, 17.713], [8.126, 8.493, 20.555], [6.32, 9.756, 18.851], [1.117, 5.772, 20.748], [9.868, 9.908, 21.041], [1.118, 8.494, 20.554], [1.001, 3.234, 18.359], [9.897, 4.436, 18.971], [9.871, 8.54, 22.517], [2.866, 8.542, 22.511], [8.116, 1.997, 22.133], [2.864, 3.294, 22.503], [2.87, 9.462, 18.932], [6.048, 5.652, 16.75], [9.865, 3.293, 22.508], [4.616, 0.524, 20.744], [5.614, 0.942, 15.038], [8.025, 10.205, 16.797], [4.619, 4.16, 16.613], [4.429, 9.445, 16.784], [4.717, 8.385, 18.488], [3.188, 7.758, 15.82], [4.618, 5.776, 20.74], [0.978, 0.812, 16.096], [6.364, 3.293, 22.499], [2.89, 4.16, 18.935], [2.864, 9.91, 21.037], [5.982, 0.509, 16.876], [2.871, 6.099, 22.556], [9.948, 9.729, 18.893], [8.118, 0.52, 20.748], [9.668, 2.218, 17.708], [0.586, 1.735, 13.268], [3.829, 6.879, 17.627], [2.866, 0.854, 22.559], [9.607, 7.393, 17.961], [1.114, 0.522, 20.75], [4.614, 3.25, 20.544], [6.366, 9.911, 21.036], [6.601, 2.105, 17.968], [6.368, 6.1, 22.555], [6.746, 5.259, 14.714], [8.122, 3.244, 20.546], [8.119, 5.773, 20.744], [9.499, 1.019, 15.846], [4.617, 3.193, 18.423], [4.615, 2.0, 22.129], [4.619, 7.246, 22.134], [9.867, 6.098, 22.56], [9.868, 4.66, 21.032], [4.684, 6.432, 15.259], [1.118, 7.245, 22.139], [6.184, 4.563, 18.808], [6.369, 8.542, 22.508], [1.721, 3.788, 16.563], [4.617, 8.498, 20.552], [6.364, 0.853, 22.557], [0.736, 8.29, 18.496], [8.617, 2.628, 15.188], [1.963, 6.26, 15.196], [0.58, 5.83, 14.066], [5.632, 6.298, 13.719], [8.314, 4.367, 15.125], [9.51, 10.444, 14.119], [1.661, 8.749, 16.805], [4.282, 5.746, 12.674], [1.548, 4.258, 13.72], [4.69, 1.5, 13.716]]}, "structure_after_r2SCAN": {"cell_angstrom": [10.5, 10.5, 28.0], "elements": "O O O Si O O Si O O Si Si Si O O Si Si O Si O Si O Si Si Si O O Si O Si O O O Si Si O O Si O O Si O O Si O O O O O O O O O O Si O Si Si O O Si O O O O O O O O Si O O O O O O O Hf Hf Hf Hf Hf Hf O Hf O Hf O O O O Hf O Hf O O O Hf O O Hf O O O O O O Hf Hf O O O O Hf Hf O O O O O O O O O O Hf O O O O O Hf Hf Hf Hf O Hf O Hf O O O O O Hf O O Al Al Al O O O O Al", "tags": "1001000010000011101111011111001000101000010000101111001100011000011101012112222121111112122211222211221111112121212121112122212122112222121212211111111111", "positions_angstrom": [[2.963, 2.585, 14.154], [1.394, 6.51, 7.695], [8.62, 4.161, 5.437], [0.367, 6.384, 11.281], [8.257, 10.079, 8.977], [5.277, 7.773, 5.909], [3.845, 8.242, 6.477], [9.301, 0.424, 6.876], [5.522, 8.118, 10.485], [4.896, 7.31, 9.188], [1.675, 0.043, 9.063], [8.517, 4.153, 8.565], [9.757, 8.275, 7.609], [2.667, 0.768, 8.026], [8.294, 10.234, 10.647], [6.713, 2.399, 11.468], [5.466, 2.306, 12.477], [6.628, 7.547, 6.763], [4.065, 6.183, 9.986], [1.626, 2.785, 13.122], [4.102, 1.823, 10.108], [6.624, 7.818, 11.676], [4.367, 3.67, 6.48], [2.67, 9.314, 12.729], [9.75, 0.061, 11.315], [9.808, 5.157, 11.592], [8.204, 5.031, 11.388], [1.154, 9.802, 12.872], [2.022, 5.938, 6.312], [6.277, 7.185, 8.33], [7.817, 8.854, 11.346], [3.202, 4.806, 6.346], [3.911, 0.792, 7.015], [8.727, 9.536, 7.526], [6.357, 2.829, 9.923], [3.847, 7.892, 8.081], [-0.173, 0.237, 12.841], [3.892, 2.138, 6.057], [4.679, 3.568, 8.069], [0.535, 7.675, 8.415], [0.061, 2.708, 6.606], [7.688, 3.612, 12.005], [7.195, 4.681, 6.108], [7.486, 8.92, 6.695], [1.434, 8.998, 8.659], [0.747, 5.16, 5.595], [7.27, 6.291, 11.765], [3.81, 9.864, 6.234], [0.024, 7.171, 9.896], [7.364, 0.939, 11.214], [5.909, 7.878, 13.116], [2.312, 2.615, 11.669], [7.202, 4.192, 7.646], [10.064, 4.243, 6.257], [3.158, 8.896, 14.181], [3.27, 6.479, 11.399], [5.148, 2.332, 8.998], [7.341, 6.294, 6.046], [0.371, 0.977, 8.862], [3.095, 1.306, 11.177], [2.18, 0.14, 10.563], [2.702, 7.331, 5.723], [9.688, 4.899, 7.708], [8.979, 2.593, 8.682], [5.714, 4.137, 5.63], [0.34, 7.08, 12.733], [1.852, 5.759, 11.104], [8.105, 5.006, 9.802], [9.943, 1.676, 7.73], [2.972, 8.118, 11.663], [5.21, 1.019, 8.011], [3.58, 0.366, 12.506], [9.3, 0.816, 22.462], [7.414, 4.623, 16.772], [9.194, 5.303, 14.505], [0.55, 3.209, 20.446], [2.303, 4.626, 20.927], [0.55, 1.964, 22.034], [7.556, 7.208, 22.037], [2.557, 4.476, 15.317], [5.802, 4.628, 20.926], [7.686, 3.33, 18.274], [3.694, 1.463, 17.298], [7.626, 8.7, 18.166], [1.406, 1.514, 18.524], [1.999, 0.298, 17.167], [6.011, 7.378, 17.664], [7.562, 8.458, 20.454], [5.786, 9.718, 18.762], [0.552, 5.737, 20.646], [9.303, 9.873, 20.94], [0.554, 8.458, 20.453], [0.484, 3.203, 18.25], [9.364, 4.393, 18.874], [9.306, 8.505, 22.416], [2.302, 8.507, 22.41], [7.551, 1.962, 22.032], [2.3, 3.259, 22.402], [2.297, 9.44, 18.836], [5.627, 5.594, 16.71], [9.301, 3.258, 22.407], [4.051, 0.488, 20.643], [5.295, 0.95, 15.019], [7.531, 10.171, 16.719], [4.164, 4.154, 16.548], [3.91, 9.44, 16.729], [4.166, 8.343, 18.401], [2.693, 7.775, 15.73], [4.053, 5.741, 20.638], [0.494, 0.871, 16.041], [5.799, 3.258, 22.398], [2.346, 4.171, 18.84], [2.3, 9.875, 20.936], [5.497, 0.473, 16.862], [2.306, 6.064, 22.455], [9.413, 9.698, 18.793], [7.554, 0.485, 20.647], [9.155, 2.162, 17.626], [0.399, 1.767, 13.14], [3.184, 6.901, 17.56], [2.301, 0.818, 22.458], [9.097, 7.379, 17.854], [0.549, 0.486, 20.649], [4.049, 3.214, 20.443], [5.801, 9.876, 20.935], [6.067, 2.066, 17.959], [5.803, 6.064, 22.454], [6.337, 5.26, 14.679], [7.557, 3.209, 20.445], [7.554, 5.738, 20.643], [9.012, 0.995, 15.748], [4.067, 3.172, 18.329], [4.05, 1.964, 22.028], [4.054, 7.211, 22.033], [9.302, 6.063, 22.459], [9.303, 4.624, 20.931], [4.272, 6.471, 15.264], [0.553, 7.21, 22.038], [5.657, 4.542, 18.709], [5.804, 8.506, 22.407], [1.264, 3.758, 16.465], [4.052, 8.463, 20.451], [5.799, 0.818, 22.456], [0.231, 8.287, 18.375], [8.154, 2.603, 15.079], [1.512, 6.247, 15.127], [0.191, 5.796, 13.933], [5.279, 6.379, 13.76], [7.895, 4.351, 15.029], [9.258, 10.491, 14.004], [1.132, 8.777, 16.667], [4.044, 5.816, 12.644], [1.247, 4.282, 13.594], [4.472, 1.583, 13.686]]}, "run_times": ["melt and quench of 2 cells with the learned potential PET-MAD, 64 runs (154 atoms): 1,910 to 7,190 s each on 4 vCPUs (AMD EPYC, Intel Xeon).", "r²SCAN relaxation, 128 runs (154 atoms): 103 to 840 s each on 16 vCPUs (AMD EPYC, Intel Xeon).", "HSE06 single point, 4 runs (154 atoms): 361 to 595 s each on 16 vCPUs (AMD EPYC)."]}